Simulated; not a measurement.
{"formula": "Fe2Pt8Au", "space_group": "C2/m", "property": "Bader charges", "method": {"name": "r²SCAN, with Bader's analysis of the density", "program": "our DFT code", "known_error": "In our tests on over 100 crystals, our DFT code's and VASP's mean charges of an element differed by 0.01 e in the median, and by about 0.3 e at most, in perchlorates, where our DFT code's match a calculation with all the electrons."}, "notes": ["Sites are numbered by element in the order of the structure's list, and are given only where an element's atoms differ by 0.05 e or more.", "A Bader charge is not an oxidation state: in a salt it's usually smaller, and in an alloy it also counts how the atoms share the space.", "Our own script averages the atoms' charges, and gives any maximum of the density on a bond between two like atoms of a non-metal or metalloid to those atoms.", "Electrons between the atoms, as in an electride, count as an atom's unless the density has a maximum there.", "The values leave out spin–orbit coupling.", "The remaining notes are on the crystal's structure and ground state.", "r²SCAN puts the magnetic metals Cr, Fe and Co too low in energy beside many of their compounds, so one that has been made can seem unstable, most of all where that element is among its competing phases.", "r²SCAN can give a metal moments that are too large, or that the real one lacks, and can choose the wrong order."], "structure": {"cell": {"a": 14.084, "b": 3.914, "c": 6.264, "beta": 106.04}, "sites": [["Fe", "4i", 0.2737, 0, 0.3494], ["Pt", "4i", 0.1002, 0, 0.4658], ["Pt", "4i", 0.1829, 0, 0.9156], ["Pt", "4i", 0.353, 0, 0.7899], ["Pt", "4i", 0.4517, 0, 0.2772], ["Au", "2a", 0, 0, 0]], "relaxed_in": "r²SCAN", "starting_structure": "a calculated one from the Alexandria database"}, "values": {"mean_charges_e": {"Fe": 1.0, "Pt": -0.25, "Au": -0.01}, "charges_of_unlike_sites_e": {"Pt1": -0.28, "Pt2": -0.25, "Pt3": -0.32, "Pt4": -0.15}, "mean_basin_volumes_Å3": {"Fe": 9.4, "Pt": 16.4, "Au": 16.1}}, "ground_state": {"method": "r²SCAN", "program": "our DFT code", "energy_above_hull_meV_per_atom": 57, "magnetic_order": "ferromagnetic"}, "run_times": {"this_property": ["Our DFT code, r²SCAN single point with Bader charges (11 atoms, 640 k-points, spin-polarised): 1.9 min on 16 vCPUs (Intel Xeon)."]}}